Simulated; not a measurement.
{"formula": "RbMgBrCl2", "space_group": "P4/mmm", "property": "orbital make-up of the electronic states", "method": {"name": "r²SCAN+rVV10, with Löwdin's projections of the states", "program": "our DFT code", "known_error": "In our tests on 61 crystals, our DFT code and VASP agreed within 0.05 eV on a centre and 1 point on a share nine times in ten, but another choice of orbitals often changes a share by 10 to 60% of itself, and typically moves a centre by 0.1 eV, or by 0.3 for an early metal's d and 0.7 for a metal's p."}, "notes": ["Our DFT code projects the states on free atoms' orbitals, made orthogonal by Löwdin's method, and our own script averages over energy, so counts and shares are approximate.", "A shell's centre is the mean energy of the middle 80% of its filled states, over all its element's atoms, and its marks are the means around their 10% and 90% points. Its count includes its share of the bonds, so a formally empty shell has one too.", "Energies are from the valence-band top, and states are counted down to −17 eV. A shell may have gaps between its marks, so its centre is a mean and needn't be a level. Weight in a distant band can pull a mark far out, and the centre too.", "The shares of the highest filled and the lowest empty state are means over any states that are degenerate with them. Those within 0.3 eV can differ, since a flatter band nearby can outweigh that state.", "These states are calculated without spin–orbit coupling, which would split Br 4p and Rb 4p.", "The remaining notes are on the crystal's structure and ground state.", "The gap of a halide in r²SCAN+rVV10 is typically 25 to 35% too narrow, by our tests."], "caution": "Some of these results are doubtful; see the notes after them.", "values": {"filled_shells": {"Rb 4p": {"electrons_per_atom": 6.0, "centre_eV": -8.86, "lower_mark_eV": -8.9, "upper_mark_eV": -8.8}, "Br 4p": {"electrons_per_atom": 5.8, "centre_eV": -1.2, "lower_mark_eV": -2.9, "upper_mark_eV": -0.4}, "Cl 3p": {"electrons_per_atom": 5.8, "centre_eV": -1.68, "lower_mark_eV": -3.3, "upper_mark_eV": -0.5}}, "shares_within_0.3_eV_of_the_valence_band_top_percent": {"Cl 3p": 50, "Br 4p": 49, "the rest": 1}, "shares_within_0.3_eV_of_the_conduction_band_bottom_percent": {"Cl 3p": 2, "Br 4p": 1, "the rest": 98}, "shares_of_the_highest_filled_state_percent": {"Br 4p": 59, "Cl 3p": 40}, "shares_of_the_lowest_empty_state_percent": {"the rest": 100}}, "structure": {"cell": {"a": 4.971, "c": 5.316}, "sites": [["Rb", "1a", 0, 0, 0], ["Mg", "1d", 0.5, 0.5, 0.5], ["Br", "1c", 0.5, 0.5, 0], ["Cl", "2e", 0, 0.5, 0.5]], "relaxed_in": "r²SCAN+rVV10", "starting_structure": "a calculated one from the Alexandria database"}, "ground_state": {"method": "r²SCAN+rVV10", "program": "our DFT code", "energy_above_hull_meV_per_atom": 17, "magnetic_order": "none"}, "notes_on_the_results": {"notes": ["The highest energy at which Rb 4p holds most of the states is −8.78 eV, and the next band begins 4.00 eV above that.", "The rest of the states lies in shells that aren't named, such as most elements' outer s, or in no orbital, as between the atoms. At the conduction-band bottom it is so large that the named shells are a poor description. Most metals' empty p shells aren't projected on, so their neighbours' counts and shares take in part of that weight."]}, "run_times": {"this_property": ["Our DFT code, r²SCAN+rVV10 single point with density of states (5 atoms, 5×5×5 k-mesh, 11×11×11 k-mesh for the density of states): 12 s on 4 vCPUs (Intel Xeon)."]}}